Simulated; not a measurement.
{"formula": "Hf2TiPt9", "space_group": "P4/mmm", "property": "relaxed structure and formation energy", "method": {"name": "r²SCAN", "program": "our DFT code", "known_error": "On alloys and other crystals with few anions or none in our tests, it missed measured formation enthalpies by 0.05 eV per atom and volumes by 1.5% on average. Its competing phases and elements may have used any of our builds. Put on one zero, their energies agreed within 0.13 meV per atom in nine of ten, but about one magnetic run in fifty ended in another state."}, "notes": ["A learned potential took the relaxation's first steps, and DFT finished it. No distortion of lower symmetry was looked for, except any that an order of spins or orbitals brings, so the crystal may be unstable against one.", "The values with spin–orbit coupling rest on a further run, with no atom moved. All the others leave it out. In our tests on six compounds, our DFT code and VASP differed by 0.01 eV per atom on average in the coupling's effect on the formation energy.", "The hull is built from a list of measured and predicted phases of these elements, in the same method. Most of those were relaxed by a learned potential and then loosely by DFT, which in a few left the potential's cell as it was.", "In our tests the cohesive energies of 22 transition metals missed by 0.4 eV per atom on average, and a compound carries its elements' errors in proportion.", "The states at the Fermi level are averaged over about 0.1 eV.", "A label such as Pt1 counts that element's sites, in the structure's order.", "The formation energy is relative to hcp Hf, ω-Ti (lower in r²SCAN than its usual form) and fcc Pt.", "Our list of phases has no other structure of this formula, so none was compared."], "values": {"formation_energy_eV_per_atom": -1.065, "energy_above_hull_meV_per_atom": 8, "cohesive_energy_eV_per_atom": 6.78, "band_gap_eV": 0.0, "states_at_fermi_level_per_eV_per_atom": 0.12, "unenhanced_sommerfeld_coefficient_mJ_per_K2_per_mol_of_atoms": 0.29, "density_g_per_cm3": 18.98, "volume_Å3_per_atom": 15.75, "magnetic_order": "none", "formation_energy_with_spin_orbit_eV_per_atom": -1.041, "band_gap_with_spin_orbit_eV": 0.0, "states_at_fermi_level_with_spin_orbit_per_eV_per_atom": 0.11, "dimensions_of_bonding": 3, "is_polar": false, "nearest_neighbours_Å": {"Pt–Pt": 2.77, "Ti–Pt": 2.77, "Hf–Pt": 2.81}, "neighbours": {"Hf": "12 Pt (4 at 2.81, 4 at 2.83 and 4 at 2.84 Å) [cuboctahedron]", "Ti": "12 Pt (8 at 2.77 and 4 at 2.81 Å) [cuboctahedron]", "Pt1": "8 Pt at 2.77 Å and 4 Ti at 2.81 Å [cuboctahedron]", "Pt2": "8 Pt (4 at 2.81 and 4 at 2.83 Å) and 4 Hf at 2.84 Å [cuboctahedron]", "Pt3": "4 Hf at 2.81 Å and 8 Pt (4 at 2.83 and 4 at 2.84 Å) [cuboctahedron]", "Pt4": "2 Ti at 2.77 Å, 8 Pt (2 at 2.77, 4 at 2.81 and 2 at 2.84 Å) and 2 Hf at 2.83 Å [cuboctahedron]"}, "shortest_distances_of_other_pairs_Å": {"Hf–Ti": 3.95, "Hf–Hf": 3.98, "Ti–Ti": 3.98}, "lowest_mixture_of_other_formulas": [{"formula": "HfPt3", "space_group": "P6_3/mmc", "share_of_atoms": 0.667, "formation_energy_eV_per_atom": -1.15, "structure_is_from": "the Materials Project"}, {"formula": "TiPt3", "space_group": "P6_3/mmc", "share_of_atoms": 0.333, "formation_energy_eV_per_atom": -0.919, "structure_is_from": "the Materials Project"}], "energy_above_that_mixture_meV_per_atom": 8}, "structure": {"cell": {"a": 3.979, "c": 11.937}, "sites": [["Hf", "2g", 0, 0, 0.3307], ["Ti", "1a", 0, 0, 0], ["Pt", "1c", 0.5, 0.5, 0], ["Pt", "2e", 0, 0.5, 0.5], ["Pt", "2h", 0.5, 0.5, 0.331], ["Pt", "4i", 0, 0.5, 0.1615]], "relaxed_in": "r²SCAN", "before_relaxation": {"source": "a calculated one from the Alexandria database", "space_group": "P4/mmm", "cell": {"a": 4.008, "c": 12.003}, "sites": [["Hf", "2g", 0, 0, 0.3308], ["Ti", "1a", 0, 0, 0], ["Pt", "1c", 0.5, 0.5, 0], ["Pt", "2e", 0, 0.5, 0.5], ["Pt", "2h", 0.5, 0.5, 0.331], ["Pt", "4i", 0, 0.5, 0.1615]]}}, "notes_on_the_results": {"notes": ["The relaxed crystal is itself among the listed phases, one from Alexandria.", "No lower state came from starting with parallel or opposed spins.", "Its electrons could fill whole bands, but these overlap the next by at least 0.93 eV."]}, "run_times": {"relaxation_and_ground_state": ["The learned potential PET-MAD, first guess at the structure, which DFT may not use (12 atoms): 16 s on 4 vCPUs (AMD EPYC).", "Our DFT code, r²SCAN single point, 9 runs (12 atoms): from 11 s (200 k-points, light settings) to 22 s (486 k-points) on 4 vCPUs (AMD EPYC), summing to 2.4 min.", "Our DFT code, r²SCAN single point, 3 runs (24 atoms, spin-polarised, light settings): from 16 s (98 k-points) to 43 s (128 k-points) on 16 vCPUs (AMD EPYC), summing to 80 s.", "Our DFT code, r²SCAN relaxation (12 atoms, 196 k-points, 4 steps): 24 s on 16 vCPUs (Intel Xeon).", "Our DFT code, r²SCAN single point with band energies (12 atoms, 256 k-points, bands at 126 k-points): 11 s on 16 vCPUs (AMD EPYC).", "Our DFT code, r²SCAN single point with density of states (12 atoms, 150 k-points, 1,200-point k-mesh for the density of states): 15 s on 16 vCPUs (AMD EPYC).", "Our DFT code, r²SCAN+SOC single point with density of states (12 atoms, 150 k-points, 1,200-point k-mesh for the density of states): 61 s on 16 vCPUs (AMD EPYC).", "Together these used 62 vCPU-minutes."]}}